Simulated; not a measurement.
{"formula": "DyNiGa2", "space_group": "Cmcm", "property": "orbital make-up of the electronic states", "method": {"name": "r²SCAN, with Löwdin's projections of the states", "program": "our DFT code", "known_error": "In our tests on 61 crystals, our DFT code and VASP agreed within 0.05 eV on a centre and 1 point on a share nine times in ten, but another choice of orbitals often changes a share by 10 to 60% of itself, and typically moves a centre by 0.1 eV, or by 0.3 for an early metal's d and 0.7 for a metal's p."}, "notes": ["Our DFT code projects the states on free atoms' orbitals, made orthogonal by Löwdin's method, and our own script averages over energy, so counts and shares are approximate.", "A shell's centre is the mean energy of the middle 80% of its filled states, over all its element's atoms, and its marks are the means around their 10% and 90% points. Its count includes its share of the bonds, so a formally empty shell has one too.", "Energies are from the Fermi level, and states are counted down to −12 eV, or −17 for Dy 5d, Ga 4s and Ga 4p. A shell may have gaps between its marks, so its centre is a mean and needn't be a level. Weight in a distant band can pull a mark far out, and the centre too.", "Densities of states are of both spins, and are converged to about 5%, except beside narrow peaks and in dips. Those at the Fermi level are averaged over about 0.1 eV, so beside a steep edge they take in its tail.", "The rest of the states lies in shells that aren't named, such as most elements' outer s, or in no orbital, as between the atoms. Most metals' empty p shells aren't projected on, so their neighbours' counts and shares take in part of that weight.", "The d shell of Dy is wide enough to take in part of the neighbours' states, so its weight in the filled states and at the Fermi level can be too high.", "The remaining notes are on the crystal's structure and ground state.", "Dy is calculated as trivalent, with its 4f electrons held in the core, so their moment and levels are left out. Its PAW file is pslibrary's, regenerated with an added f projector that was set by agreement with VASP."], "values": {"filled_shells": {"Dy 5d": {"electrons_per_atom": 2.2, "centre_eV": -2.52, "lower_mark_eV": -6.9, "upper_mark_eV": -0.3}, "Ni 3d": {"electrons_per_atom": 8.8, "centre_eV": -1.99, "lower_mark_eV": -3.1, "upper_mark_eV": -1.0}, "Ga 4s": {"electrons_per_atom": 1.1, "centre_eV": -6.65, "lower_mark_eV": -9.2, "upper_mark_eV": -2.5}, "Ga 4p": {"electrons_per_atom": 2.3, "centre_eV": -2.94, "lower_mark_eV": -7.2, "upper_mark_eV": -0.5}}, "states_at_the_fermi_level_per_eV_per_atom": 0.36, "mean_states_per_eV_per_atom_in_ranges_from_the_fermi_level": {"−1.5 to 0 eV": 0.72, "−0.3 to 0 eV": 0.49, "0 to 0.3 eV": 0.29, "0 to 1.5 eV": 0.39}, "shares_at_the_fermi_level_percent": {"Dy 5d": 38, "Ga 4p": 33, "Ni 3d": 20, "Ga 4s": 3, "the rest": 6}, "states_at_the_fermi_level_per_eV_per_atom_of_its_element": {"Dy 5d": 0.55, "Ni 3d": 0.3, "Ga 4s": 0.021, "Ga 4p": 0.24}}, "structure": {"cell": {"a": 4.071, "b": 10.095, "c": 6.603}, "sites": [["Dy", "4c", 0, 0.0699, 0.25], ["Ni", "4c", 0, 0.7888, 0.25], ["Ga", "8f", 0, 0.3526, 0.0546]], "relaxed_in": "r²SCAN", "starting_structure": "a calculated one from the Materials Project"}, "ground_state": {"method": "r²SCAN", "program": "our DFT code", "energy_above_hull_meV_per_atom": 0, "magnetic_order_without_4f_moments": "none"}, "notes_on_the_results": {"notes": ["Within 1.5 eV of the Fermi level the density of states, per eV and atom and averaged over about 0.1 eV, is highest (1.19) at the lower end of that range. Within 1.5 eV of the Fermi level it is lowest (0.24) at +0.50 eV."]}, "run_times": {"this_property": ["Our DFT code, r²SCAN single point with density of states (8 atoms, 600 k-points, 2,890-point k-mesh for the density of states): 30 s on 16 vCPUs (AMD EPYC)."]}}